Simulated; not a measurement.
{"formula": "La4Zr3O12", "space_group": "P1", "property": "second-order optical susceptibility", "method": {"name": "r²SCAN perturbation theory to third order, for the electrons at low frequency with the ions held", "program": "The DFT code, with our own scripts for the figures over directions", "known_error": "In our tests on 17 crystals with gaps over 1.5 eV in r²SCAN, a main entry was typically 15% from the one measured with infrared light and at worst 3 times it, in NaNO₂, and small entries were far rougher."}, "notes": ["The response has local fields but no excitons, and keeps r²SCAN's own gap, which is about 4.4 eV on its k-mesh, though a mesh can miss the band edges.", "d is half of χ⁽²⁾, in Voigt's notation with x along a and y in the plane of a and b. Symmetry, and Kleinman's at low frequency, gives the entries that aren't listed, and all change sign in the inverted crystal.", "A powder's d is Kurtz and Perry's root mean square over orientations, which ignores phase matching. The largest d is a size, without its sign.", "Miller's ratio is the powder's d over the cube of the mean linear susceptibility.", "The remaining notes are on the crystal's structure and ground state.", "The gap in r²SCAN is typically 20 to 30% too narrow, by our tests."], "structure": {"cell": {"a": 6.622, "b": 6.635, "c": 6.638, "alpha": 98.03, "beta": 98.81, "gamma": 100.44}, "sites": [["La", "1a", 0, 0, 0], ["La", "1a", 0.0981, 0.2662, 0.5671], ["La", "1a", 0.4024, 0.788, 0.7201], ["La", "1a", 0.5629, 0.0938, 0.2636], ["Zr", "1a", 0.3245, 0.5352, 0.1561], ["Zr", "1a", 0.7177, 0.4068, 0.8758], ["Zr", "1a", 0.8445, 0.7008, 0.4631], ["O", "1a", 0.023, 0.3791, 0.9584], ["O", "1a", 0.1016, 0.9446, 0.6737], ["O", "1a", 0.1052, 0.5824, 0.4159], ["O", "1a", 0.275, 0.2513, 0.2676], ["O", "1a", 0.2855, 0.81, 0.0546], ["O", "1a", 0.3974, 0.4544, 0.8392], ["O", "1a", 0.5244, 0.7588, 0.4076], ["O", "1a", 0.6384, 0.0971, 0.9184], ["O", "1a", 0.663, 0.4872, 0.1846], ["O", "1a", 0.7522, 0.3183, 0.5696], ["O", "1a", 0.7701, 0.6994, 0.7692], ["O", "1a", 0.8801, 0.9529, 0.3097]], "relaxed_in": "r²SCAN", "starting_structure": "a guess, made by putting other elements into another crystal's structure, and relaxing or resizing it with learned potentials"}, "values": {"powder_d_pm_per_V": 1.0, "largest_d_with_pump_and_harmonic_polarised_alike_pm_per_V": 2.11, "light_polarised_for_that_d": "at θ = 74° from z and φ = −159° from x", "d_pm_per_V": {"d11": -1.52, "d31": 0.62, "d33": -0.55, "d12": -0.53, "d22": 0.42, "d16": -0.39, "d14": 0.35, "d23": 0.34, "d13": 0.1, "d32": -0.04}, "refractive_indices_for_light_polarised": {"at θ = 61° from z and φ = 52° from x": 2.081, "at θ = 44° from z and φ = 178° from x": 2.112, "at θ = 60° from z and φ = −56° from x": 2.127}, "miller_ratio_pm_per_V": 0.025}, "ground_state": {"method": "r²SCAN", "program": "dft", "energy_above_hull_meV_per_atom": 65, "magnetic_order": "none"}, "notes_on_the_results": {"notes": ["The remaining notes are on the crystal's structure and ground state.", "Another structure of this formula, one built by analogy with a form of Y₄Zr₃O₁₂, in space group P-1, lies 24 meV per atom below the crystal."]}, "run_times": {"this_property": ["r²SCAN DFPT Raman tensors and χ⁽²⁾ with their ground state (19 atoms, 3×3×3 k-mesh, further k-points of its own for the field's response): 75 s on 16 vCPUs (AMD EPYC)."]}}